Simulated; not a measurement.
{"formula": "Ba4Zn3Si", "space_group": "Pmm2", "property": "orbital make-up of the electronic states", "method": {"name": "r²SCAN, with Löwdin's projections of the states", "program": "our DFT code", "known_error": "In our tests on 61 crystals, our DFT code and VASP agreed within 0.05 eV on a centre and 1 point on a share nine times in ten, but another choice of orbitals often changes a share by 10 to 60% of itself, and typically moves a centre by 0.1 eV, or by 0.3 for an early metal's d and 0.7 for a metal's p."}, "notes": ["Our DFT code projects the states on free atoms' orbitals, made orthogonal by Löwdin's method, and our own script averages over energy, so counts and shares are approximate.", "A shell's centre is the mean energy of the middle 80% of its filled states, over all its element's atoms, and its marks are the means around their 10% and 90% points. Its count includes its share of the bonds, so a formally empty shell has one too.", "In our tests against measurement (in arXiv:1505.05245 and arXiv:2007.11150), r²SCAN put the d states of Zn and Cd 1.6 to 3.2 eV too high.", "Energies are from the Fermi level, and states are counted down to −17 eV. A shell may have gaps between its marks, so its centre is a mean and needn't be a level. Weight in a distant band can pull a mark far out, and the centre too.", "Densities of states are of both spins, and are converged to about 5%, except beside narrow peaks and in dips. Those at the Fermi level are averaged over about 0.1 eV, so beside a steep edge they take in its tail.", "The rest of the states lies in shells that aren't named, such as most elements' outer s, or in no orbital, as between the atoms. Most metals' empty p shells aren't projected on, so their neighbours' counts and shares take in part of that weight.", "The empty d shell of Ba is projected on for the shares, and not for the counts.", "The d shell of Ba is wide enough to take in part of the neighbours' states, so its weight at the Fermi level can be too high.", "These states are calculated without spin–orbit coupling, which would split Ba 5p.", "The remaining notes are on the crystal's structure and ground state.", "r²SCAN can give a metal moments that are too large, or that the real one lacks, and can choose the wrong order."], "caution": "The crystal's structure or ground state is in some doubt; see the notes after the results.", "values": {"filled_shells": {"Ba 5p": {"electrons_per_atom": 6.0, "centre_eV": -14.33, "lower_mark_eV": -14.7, "upper_mark_eV": -14.1}, "Zn 3d": {"electrons_per_atom": 10.0, "centre_eV": -7.32, "lower_mark_eV": -7.7, "upper_mark_eV": -6.9}, "Si 3p": {"electrons_per_atom": 4.2, "centre_eV": -1.97, "lower_mark_eV": -4.7, "upper_mark_eV": -0.8}}, "states_at_the_fermi_level_per_eV_per_atom": 0.69, "mean_states_per_eV_per_atom_in_ranges_from_the_fermi_level": {"−1.5 to 0 eV": 0.57, "−0.3 to 0 eV": 0.7, "0 to 0.3 eV": 0.75, "0 to 1.5 eV": 0.95}, "shares_at_the_fermi_level_percent": {"Ba 5d": 65, "Si 3p": 7, "the rest": 28}, "states_at_the_fermi_level_per_eV_per_atom_of_its_element": {"Ba 5d": 0.89, "Zn 3d": 0.007, "Si 3p": 0.4}}, "structure": {"cell": {"a": 4.535, "b": 5.306, "c": 11.237}, "sites": [["Ba", "1a", 0, 0, 0], ["Ba", "1b", 0, 0.5, 0.5033], ["Ba", "1c", 0.5, 0, 0.7075], ["Ba", "1d", 0.5, 0.5, 0.2039], ["Zn", "1a", 0, 0, 0.3096], ["Zn", "1b", 0, 0.5, 0.8129], ["Zn", "1c", 0.5, 0, 0.3969], ["Si", "1d", 0.5, 0.5, 0.9028]], "relaxed_in": "r²SCAN", "starting_structure": "a calculated one from the Alexandria database"}, "ground_state": {"method": "r²SCAN", "program": "our DFT code", "energy_above_hull_meV_per_atom": 52, "magnetic_order": "ferromagnetic", "kind_of_order_is_decided_in_this_method": false}, "notes_on_the_results": {"notes": ["Within 1.5 eV of the Fermi level the density of states, per eV and atom and averaged over about 0.1 eV, is highest (1.23) at +1.15 eV. Within 1.5 eV of the Fermi level it is lowest (0.34) at −1.15 eV.", "The remaining notes are on the crystal's structure and ground state.", "The magnetic order is undecided, since no order with opposed spins was tried."]}, "run_times": {"this_property": ["Our DFT code, r²SCAN single point with density of states, 2 runs (8 atoms, 224 k-points, 1,170-point k-mesh for the density of states, spin-polarised): 1.9 min each on 16 vCPUs (AMD EPYC).", "Of these, the runs added for the analysis of the shells (methods run: r²SCAN) used 30 vCPU-minutes.", "Of these, the runs added for the analysis of the Fermi level (methods run: r²SCAN) used 30 vCPU-minutes.", "A calculation may also rest on runs that weren't added for it."]}}